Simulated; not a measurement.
{"formula": "HgSe", "space_group": "P3_221", "property": "point defect", "of": {"defect": "Se vacancy"}, "method": {"name": "r²SCAN+rVV10 supercell at one k-point, searched from several starting structures in PBEsol, corrected for its size, and set against HSE06's band edges", "program": "VASP 6.6.1, with our DFT code for the band edges and the permittivity, and pydefect 0.10.1 for the correction", "known_error": "Seven anion vacancies' levels were 0.6 eV from measured ones on average; formation energies were 0.5 eV off for Schottky and Frenkel pairs, nearly all in halides, and a like calculation of neutral oxygen vacancies was 0.8 eV off."}, "notes": ["Charges from +2 to 0 were calculated, in a supercell of 54 atoms whose images lie 12.3 Å apart. There, at one mean-value k-point, away from Γ, VASP relaxed seven defect structures with PBEsol, and then, with r²SCAN+rVV10, the best at each charge that the defect held. A relaxation stops, often at its first step in the second functional, once it is predicted to gain under 4 meV more in the first or 8 meV in the second, and that gain is counted. One that runs out of steps may have up to 50 meV left. The size correction (after Kumagai and Oba) uses a static permittivity of 20 to 29 by axis.", "The remaining notes are on the crystal's structure and ground state.", "Without spin–orbit coupling, a narrow gap in r²SCAN+rVV10 of a compound of Sb, Te, Hg or Tl can be too wide as well as too narrow."], "caution": "Some of these results are doubtful; see the notes after them.", "structure": {"cell": {"a": 4.299, "c": 9.793}, "sites": [["Hg", "3a", 0.3041, 0, "2/3"], ["Se", "3b", 0.4857, 0, "1/6"]], "relaxed_in": "r²SCAN+rVV10", "starting_structure": "a calculated one from the Materials Project"}, "values": {"host_band_gap_eV": 1.42, "stable_charges": [2, 0], "further_charges_may_be_stable": true, "transition_levels": [{"charges": "+2/0", "above_valence_band_eV": 0.52, "below_conduction_band_eV": 0.91}], "formation_energy_with_fermi_level_at_valence_band_top_eV": {"+2": -0.23, "+1": 0.94, "0": 0.81}, "formation_energy_with_fermi_level_in_mid_gap_eV": 0.81, "growth_for_these_energies": {"favours_the_defect": "most", "chemical_potentials_from_elements_at_0_K_eV": {"Se": -0.51}, "in_equilibrium_with": ["elemental Hg"]}, "opposite_growth": {"chemical_potentials_from_elements_at_0_K_eV": {"Se": 0.0}, "in_equilibrium_with": ["elemental Se"], "adds_to_formation_energy_eV": 0.51}}, "ground_state": {"method": "r²SCAN+rVV10", "program": "our DFT code", "energy_above_hull_meV_per_atom": 0, "magnetic_order": "none"}, "notes_on_the_results": {"notes": ["Aligned by the mean electrostatic potential, HSE06's valence-band top lies 0.24 eV below r²SCAN+rVV10's, and its conduction-band bottom 0.16 eV above r²SCAN+rVV10's, whose gap is 1.02 eV with the supercell's settings. These values leave out spin–orbit coupling, which narrows the ground state's gap by 0.02 eV. Unless it is said below, a deep level stays put while those edges move, so its depth changes by that edge's shift.", "The level (+2/0) takes more than one electron at once (negative U), and there the charge +1 lies 0.65 eV higher.", "At a charge of +2, its 2 nearest Hg (at first 2.52 Å away) move about 0.65 Å outwards. At a charge of 0, its 2 nearest Hg (at first 2.52 Å away) move about 0.5 Å inwards.", "No run was made at a negative charge, since the search stops where PBEsol shows no level of the defect's own for more electrons, so such a state isn't ruled out.", "With the Fermi level less than 0.11 eV above the valence-band top its energy is below zero, so it would form until it had pushed the Fermi level back."]}, "run_times": {"this_property": ["Our DFT code, r²SCAN single point, 2 runs (6 atoms): 6 s (81 k-points) and 8 s (243 k-points) on 4 vCPUs.", "Our DFT code, r²SCAN single point with band energies, 5 runs (6 atoms): from 3 s (81 k-points, bands at 19 k-points) to 16 s (81 k-points, bands at 69 k-points) on 4 vCPUs, summing to 39 s.", "Our DFT code, HSE06 single point with band energies (6 atoms, 144 k-points, bands at 2 k-points): 47 s on 16 vCPUs (AMD EPYC).", "Our DFT code, r²SCAN DFPT Γ-point phonons, permittivity and Born charges with their ground state (6 atoms, 196 k-points, further k-points of its own for the field's response): 79 s on 4 vCPUs (AMD EPYC 9R45).", "pydefect, finite-size charge corrections, 6 runs: 2 to 3 s each on 4 vCPUs (Intel Xeon), summing to 14 s.", "Its runs, timed or not, include those on the perfect crystal, and any on an element, but not those behind its hull of competing phases."]}}